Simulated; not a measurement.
{"formula": "Y6ZnGe2S14", "space_group": "P3", "property": "surface energy and band edges", "of": {"face": "(0 0 0 1)", "terminations": ["half a plane of S, with S at 0.12 Å beneath it as cut", "half a plane of S, with 3 S at 1.27 Å and 3 Y at 1.57 Å beneath it as cut"]}, "method": {"name": "r²SCAN on a slab", "program": "dft"}, "notes": ["The cut leaves half of one plane on each side, and a face that ends in a whole plane can have very different values.", "The slab's two sides differ, so its energy and stress are their means, and any pair of numbers is in the order of the terminations.", "The slab is bare and stoichiometric. A learned potential (PET-OMat) chose its cut.", "The remaining notes are on the crystal's structure and ground state.", "The gap in r²SCAN is typically 20 to 30% too narrow, by our tests."], "caution": "Some of these results are doubtful; see the notes after them.", "structure": {"cell": {"a": 9.746, "c": 5.917}, "sites": [["Y", "3d", 0.1428, 0.3592, 0], ["Y", "3d", 0.3591, 0.2178, 0.5086], ["Zn", "1a", 0, 0, 0.2921], ["Ge", "1b", "1/3", "2/3", 0.4222], ["Ge", "1c", "2/3", "1/3", 0.9335], ["S", "1b", "1/3", "2/3", 0.7943], ["S", "1c", "2/3", "1/3", 0.3043], ["S", "3d", 0.1015, 0.251, 0.5592], ["S", "3d", 0.0963, 0.5727, 0.2647], ["S", "3d", 0.2483, 0.1457, 0.0785], ["S", "3d", 0.5227, 0.0965, 0.7744]], "relaxed_in": "r²SCAN", "starting_structure": "a calculated one from the Materials Project", "slab": {"atoms": 138, "thickness_A": 17.8, "surface_cell": {"a": 9.75, "b": 16.88, "gamma": 90.0}}}, "values": {"mean_surface_energy_J_per_m2": null, "ionisation_energy_eV": null, "electron_affinity_eV": null}, "ground_state": {"method": "r²SCAN", "program": "dft", "energy_above_hull_meV_per_atom": 11, "magnetic_order": "none"}, "notes_on_the_results": {"notes": ["As cut, the slab has an electric field inside, from a polar cut or from charge that passes between its sides, and it wasn't relaxed. Another termination of this face needn't have one. Such a field tilts a slab's levels, and makes its energy depend on its thickness. So its figures are unreliable, and none is given as a value.", "The cut breaks 9.1 Y–S (2.77 to 3.03 Å) and 3.0 Ge–S (2.20 to 2.22 Å) bonds per nm², besides 3.6 Y–S (3.50 Å) contacts, for the two new faces together."], "on_the_method": {"known_error": "None applies, since it gives no value."}}, "run_times": {"this_property": ["The learned potential PET-OMat, first guess at the structure, which DFT may not use (23 atoms): 9 s on 4 vCPUs (Intel Xeon).", "The learned potential PET-OMat, screening and relaxations of candidate slabs, 5 runs (at most 128 atoms): from 72 s (1 face) to 6.0 min (13 faces) on 16 vCPUs (AMD EPYC), summing to 13 min.", "r²SCAN single point, 30 runs: from 7 s (46 atoms, 18 k-points) to 14 min (138 atoms, 30 k-points, cell with vacuum) on 16 vCPUs (AMD EPYC), summing to 77 min.", "r²SCAN single point, 5 runs (23 atoms): from 18 s (36 k-points) to 38 s (42 k-points) on 4 vCPUs, summing to 2.2 min.", "r²SCAN relaxation in a fixed cell, 4 runs (cell with vacuum): from 33 s (46 atoms, 6 k-points, 7 steps) to 2.7 min (138 atoms, 4 k-points, 7 steps) on 16 vCPUs (AMD EPYC), summing to 5.5 min.", "r²SCAN single point with band energies, 2 runs (cell with vacuum): 1.9 min (69 atoms, 12 k-points, bands at 22 k-points) and 4.8 min (138 atoms, 6 k-points, bands at 14 k-points) on 16 vCPUs (AMD EPYC).", "r²SCAN single point with band energies, 2 runs (23 atoms, bands at 1 k-point): 12 s (18 k-points) and 13 s (24 k-points) on 4 vCPUs (AMD EPYC).", "HSE06 single point with band energies (23 atoms, 24 k-points, bands at 3 k-points): 77 s on 16 vCPUs (AMD EPYC).", "HSE06 single point, 2 runs (cell with vacuum): 1.7 min (46 atoms, 6 k-points) and 4.0 min (92 atoms, 4 k-points) on 16 vCPUs (AMD EPYC).", "Together these used 30 vCPU-hours.", "These runs were for 9 cuts of its faces together."]}}